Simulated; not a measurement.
{"formula": "C5H6N2O4", "space_group": "P-1", "property": "orbital make-up of the electronic states", "method": {"name": "r²SCAN+rVV10, with Löwdin's projections of the states", "program": "our DFT code", "known_error": "In our tests on 61 crystals, our DFT code and VASP agreed within 0.05 eV on a centre and 1 point on a share nine times in ten, but another choice of orbitals often changes a share by 10 to 60% of itself, and typically moves a centre by 0.1 eV, or by 0.3 for an early metal's d and 0.7 for a metal's p."}, "notes": ["Our DFT code projects the states on free atoms' orbitals, made orthogonal by Löwdin's method, and our own script averages over energy, so counts and shares are approximate.", "A shell's centre is the mean energy of the middle 80% of its filled states, over all its element's atoms, and its marks are the means around their 10% and 90% points. Its count includes its share of the bonds, so a formally empty shell has one too.", "Energies are from the valence-band top, and states are counted down to −12 eV. A shell may have gaps between its marks, so its centre is a mean and needn't be a level. Weight in a distant band can pull a mark far out, and the centre too.", "The shares of the highest filled and the lowest empty state are means over any states that are degenerate with them. Those within 0.3 eV can differ, since a flatter band nearby can outweigh that state.", "The rest of the states lies in shells that aren't named, such as most elements' outer s, or in no orbital, as between the atoms.", "The remaining notes are on the crystal's structure and ground state.", "In a crystal of molecules, the gap in r²SCAN+rVV10 was typically 35 to 45% narrower than by G₀W₀ in our tests."], "caution": "Some of these results are doubtful; see the notes after them.", "values": {"filled_shells": {"C 2p": {"electrons_per_atom": 2.5, "centre_eV": -5.2, "lower_mark_eV": -10.1, "upper_mark_eV": -0.9}, "H 1s": {"electrons_per_atom": 0.6, "centre_eV": -7.27, "lower_mark_eV": -10.2, "upper_mark_eV": -4.4}, "O 2p": {"electrons_per_atom": 4.7, "centre_eV": -3.4, "lower_mark_eV": -7.9, "upper_mark_eV": -0.6}, "N 2p": {"electrons_per_atom": 3.4, "centre_eV": -6.13, "lower_mark_eV": -10.1, "upper_mark_eV": -1.0}}, "shares_within_0.3_eV_of_the_valence_band_top_percent": {"O 2p": 86, "C 2p": 6, "N 2p": 1, "the rest": 6}, "shares_within_0.3_eV_of_the_conduction_band_bottom_percent": {"C 2p": 50, "O 2p": 46, "the rest": 4}, "shares_of_the_highest_filled_state_percent": {"O 2p": 87, "C 2p": 6, "N 2p": 1, "the rest": 6}, "shares_of_the_lowest_empty_state_percent": {"C 2p": 50, "O 2p": 46, "the rest": 3}}, "structure": {"cell": {"a": 3.505, "b": 9.761, "c": 10.253, "alpha": 117.59, "beta": 93.87, "gamma": 94.75}, "sites": [["C", "2i", -0.0181, 0.2541, 0.1658], ["C", "2i", 0.1078, 0.5069, 0.3213], ["C", "2i", 0.1543, 0.361, 0.3073], ["C", "2i", 0.2884, 0.177, 0.7443], ["C", "2i", 0.4371, 0.0296, 0.7382], ["H", "2i", 0.0478, 0.8711, 0.8915], ["H", "2i", 0.192, 0.4314, 0.8322], ["H", "2i", 0.1937, 0.6235, 0.4105], ["H", "2i", 0.1658, 0.9164, 0.5418], ["H", "2i", 0.314, 0.7042, 1.0025], ["H", "2i", 0.2967, 0.3333, 0.3868], ["O", "2i", 0.0713, 0.1618, 0.6363], ["O", "2i", 0.3277, 0.8992, 0.6145], ["O", "2i", 0.3584, 0.9658, 0.1593], ["O", "2i", 0.3993, 0.3023, 0.8616], ["N", "2i", 0.081, 0.5136, 0.8055], ["N", "2i", 0.1574, 0.6664, 0.8989]], "relaxed_in": "r²SCAN+rVV10", "starting_structure": "a measured one from the Crystallography Open Database"}, "ground_state": {"method": "r²SCAN+rVV10", "program": "our DFT code", "energy_above_hull_meV_per_atom": 210, "magnetic_order": "none"}, "notes_on_the_results": {"notes": ["What a shell has below the lowest energy that is counted, as in the 2s bands of N, O and F, is left out, so its count can be short. That limit may run through a band here, so the marks and centres of C 2p, H 1s and N 2p may depend on it.", "The remaining notes are on the crystal's structure and ground state.", "Its volume ends 8% smaller and its cell's a ends 6% shorter than in the measured structure from which it began. The calculation leaves out thermal and zero-point expansion.", "Another structure of this formula, a measured one (COD 2014996) in space group Pnma, made of separate C₅H₆O₄N₂ molecules, lies 47 meV per atom below the crystal."]}, "run_times": {"this_property": ["Our DFT code, r²SCAN+rVV10 single point with density of states (34 atoms, 63 k-points, 672-point k-mesh for the density of states): 80 s on 16 vCPUs (Intel Xeon)."]}}